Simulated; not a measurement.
{"formula": "HfPoS", "space_group": "P3m1", "property": "electric field gradients and quadrupole couplings", "method": {"name": "r²SCAN+rVV10", "program": "dft", "known_error": "In our tests on 74 crystals, 83 quadrupole couplings of various elements lay typically 10% from the measured ones, and within 25% four times in five, though small ones can be far off."}, "notes": ["The gradients are for atoms at rest. Vzz is the tensor's principal value of largest size. A coupling is the size of eQVzz/h, for the isotope's tabulated quadrupole moment Q (Stone, IAEA, INDC(NDS)-0833, 2021).", "Spin–orbit coupling is left out, which can move the gradients at and beside Hf and Po. In our tests it moved some heavy elements' by next to nothing, and Bi's in Bi₂Se₃ by over half.", "We haven't compared a gradient at Po with measurement, so the known error doesn't cover it.", "The remaining notes are on the crystal's structure and ground state.", "Nearly all the compounds of Po from which the hull is built are copies of like elements' compounds, so a missing competing phase is likelier than usual."], "caution": "Some of these results are doubtful; see the notes after them.", "structure": {"cell": {"a": 3.821, "c": 6.501}, "sites": [["Hf", "1a", 0, 0, 0], ["Po", "1b", "1/3", "2/3", 0.3068], ["S", "1c", "2/3", "1/3", 0.8057]], "relaxed_in": "r²SCAN+rVV10", "starting_structure": "a guess, made by putting other elements into another crystal's structure, with its cell estimated from like compounds, by learned potentials and a fit to DFT's volumes"}, "values": {"sites": {"Hf": {"Vzz_1e21_V_per_m2": -1.45, "asymmetry": 0.0, "isotope": "177Hf", "quadrupole_coupling_size_MHz": 118, "highest_NQR_line_MHz": 25.3}, "Po": {"Vzz_1e21_V_per_m2": -17.0, "asymmetry": 0.0}, "S": {"Vzz_1e21_V_per_m2": -0.45, "asymmetry": 0.0, "Vzz_axis": "along c", "isotope": "33S", "quadrupole_coupling_size_MHz": 0.758, "highest_NQR_line_MHz": 0.379}}}, "ground_state": {"method": "r²SCAN+rVV10", "program": "dft", "energy_above_hull_meV_per_atom": 21, "magnetic_order": "none"}, "notes_on_the_results": {"notes": ["By Löwdin's projections, S's p orbital along the axis of Vzz holds 1.57 electrons, and the two across it 1.55 each on average. These counts move charge from anions to cations, so they compare only between sites with like neighbours, and to about 0.03 electron. In our tests an imbalance of under 0.2 electron followed the gradient poorly.", "At Hf and Po, a coarser mesh of k-points may change the gradient by up to a quarter, or by 0.04 × 10²¹ V/m² where it is small.", "The remaining notes are on the crystal's structure and ground state.", "Spin–orbit coupling takes the ground state's density of states at the Fermi level from 0.27 to 0.33 per eV per atom."]}, "run_times": {"this_property": ["r²SCAN+rVV10 single point with electric field gradients, 2 runs (3 atoms): 21 s (5,733 k-points) and 60 s (14,297 k-points) on 16 vCPUs (Intel Xeon).", "r²SCAN+rVV10 single point (3 atoms, 2,890 k-points): 60 s on 4 vCPUs (Intel Xeon).", "Together these used 26 vCPU-minutes."]}}